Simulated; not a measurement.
{"defect": "a vacancy of O", "passivant": "F", "place": "1.3 Å into the amorphous Al₂O₃ from interface 1, amorphous In₃GaZn₂O₈ under amorphous Al₂O₃", "stack": "amorphous Al₂O₃ on amorphous In₃GaZn₂O₈", "series": ["the passivants of one O vacancy (at O101, a vacancy of O) in a stack of amorphous Al₂O₃ on amorphous In₃GaZn₂O₈, by the passivant", "F at the O vacancy of amorphous Al₂O₃ in a stack of amorphous Al₂O₃ on amorphous In₃GaZn₂O₈, by its depth at interface 1, amorphous In₃GaZn₂O₈ under amorphous Al₂O₃", "F, at the vacancy that O101 leaves in a stack of amorphous Al₂O₃ on amorphous InGa₃Zn₂O₈, and in stacks made from the same glass, by the channel's share of In among In and Ga"], "model": "The clean cell has 270 atoms and is 11.0 × 11.0 Å in the plane. It repeats 15 Å of amorphous In₃GaZn₂O₈ and 12 Å of amorphous Al₂O₃, with no vacuum. The periodic stack has 15 Å of amorphous In₃GaZn₂O₈ and 12 Å of amorphous Al₂O₃, with two abrupt interfaces and no hydrogen. Both glasses were melted and quenched together, with walls to keep their cations from mixing, on the learned potential NEP89, and then annealed on the learned potential PET-MAD, while a restraint kept the layers from polarising along the normal. This one was chosen from 8 that r²SCAN relaxed, by their energies, gaps, built-in fields and odd coordinations. It was quenched as InGaZnO₄, and In then replaced half of the Ga, evenly in depth and on the sites with more neighbours. r²SCAN aged it by keeping whichever of 882 local disturbances lowered it, and relaxed its atoms and its period at a fixed area. The glass rearranged on that replacement, with atoms moving by up to 2.1 Å, so a site may have other neighbours than in the InGaZnO₄ stack. It is one model of many possible local structures.", "method": "Plane-wave PAW DFT in our DFT code, with waves that fade out about a cutoff of 510 eV and end at 561, the one k-point (¼, ¼, ¼) and 0.01 eV of Gaussian smearing. The meta-GGA r²SCAN and the screened hybrid HSE06 each relaxed all the atoms, at a fixed lattice. The learned potential PET-MAD, which knows no charge, relaxed 118 starts of the bare defect and 92 with the passivant, and proposed their forms. Rough neutral single points, and then the relaxed states' orbitals, suggested which charges could be stable with the Fermi level between about -0.2 and 3.9 eV on HSE06's scale below. No charge past ±4 was tried, nor past ±2 in a cell that differs from the clean one only by an O atom or an added H. r²SCAN relaxed the likeliest forms, and any that were built by rule, with the charge +2, +1 or 0 when bare and +1 or 0 with the passivant. In each charge that the bare defect or the passivated one held, it also relaxed any new form among the lowest two that another learned potential found from those forms and 32 or more distortions. For the bare and the passivated defect that search had two rounds, whose starts and forms are counted together, repeats included. The second had more and other distortions, and handed up to twice as many forms to r²SCAN. HSE06 relaxed the lowest of them, and further starts. Each charge's lowest state was then solved again with a free spin and a search for lower electronic states. A charge counts only if it stays at the defect, and its periodic images are removed by this study's own solution of Komsa and Pasquarello's model for layered dielectrics. The single points are only of the charges that HSE06 holds. So small a cell can't show a shallow level. A layer's band edges are calculated apart, in the same functional on a k-mesh, and lined up by the potential at its inner atoms. They are the bulk material's, and lack a thin layer's confinement, though a monolayer's are those of the lone sheet. A crystal's have r²SCAN's shift from spin–orbit coupling, which nothing else has, and a glass's lie in the tails of its bands. No energy has vibrations or temperature.", "known_errors": "Against 10 measured activation energies of H₂'s reaction with dangling bonds and of the H's loss, with zero-point terms, HSE06 was 0.35 eV off on average (16% of their size). That missed our marks, but beat predicting no change between like cases. The others' mean misses were: HISS 0.36 eV (17%), r²SCAN 0.39 eV (18%). At the Si and Ge of a channel, its barriers counted from H₂ in the gas were on average 0.33 eV too low (21%), and its energies to free an H atom 0.48 eV too high (18%). Some of the measured barriers count from H₂ dissolved in the oxide, which could move that first error by 0.1 eV (6%) either way. Those are all in Si, SiGe, SiC or SiO₂, and no other material's, passivant's or step's energy was checked. r²SCAN's anharmonic X–H stretches were on average 2.6% from 12 measured ones, some of them on free surfaces. That failed our check, as it did no better between like cases than predicting no change. Against 10 measured levels of dangling bonds at Si and SiC under SiO₂, HSE06 was 0.58 eV off on average (28% of the gap). That failed our check, as it did no better between like cases than predicting no change. On Si its +1/0 levels were on average 0.31 eV too low (28%), and its 0/−1 levels 0.13 eV too high (12%). On SiC those of a C adatom over a second-layer C, which may not be the measured centre, were 2.01 eV too high (62%). Against 46 measured levels of main-group defects in bulk crystals, placed in the middle of such stacks' channels, HSE06 gave a value for 43, and was 0.13 eV off on average (7% of the gap). That missed our marks, but beat predicting no change between like cases. Against 24 measured levels of transition metals placed likewise, HSE06 was 0.18 eV off on average (13% of the gap). That passed our check. Against 9 measured levels in insulators, which are less surely assigned, HSE06 gave a value for 7, and was 0.54 eV off on average (8% of the insulator's calculated gap), mostly too low. That missed our marks, but beat predicting no change between like cases. Against 36 measured valence offsets at insulators, HSE06 was 0.73 eV off on average (36% of their size), mostly too low. That missed our marks, but beat predicting no change between like cases. HSE06's isotropic hyperfine couplings were a median of 22% from 9 measured ones. That missed our marks, but beat predicting no change between like cases. A 4×4 k-mesh moved r²SCAN's formation energies of seven defects by up to 0.03 eV (about 1%) in a stack on Si that is 12 Å wide, and a Si vacancy's by 0.18 eV (about 5%) in one of 11 Å. The search for forms had one round unless the method says two, and it can miss a lower one, above all in a glass. After one round, a harder search put some charge over 0.1 eV lower in r²SCAN in 18 of 70 random defects, by 0.55 eV on average (19% of those formation energies) and up to 1.3. After two, a third round did so in 8 of 50 others, by 0.47 eV on average (23% of those formation energies) and up to 1.0. A state with fewer than two unpaired electrons had our DFT code's light search for lower electronic states, and its standard one lowered none of 180 such states. In 139 defects, VASP's r²SCAN levels on the same structures differed by 0.02 eV on average (0.8% of the first layer's HSE06 gap). In 73 cases drawn at random, a wider search from another seed found a passivated form over 0.1 eV lower in r²SCAN for 21, by up to 3.44 eV (74% of its binding energy). In 69 cases, VASP's r²SCAN binding energy on the same structures differed by 0.03 eV on average (0.5%).", "notes": ["The lone interstitial: In HSE06's charge −1 it brings the new bonds Al154–F271, Al161–F271 and Al170–O222.", "In HSE06 the valence band of amorphous Al₂O₃ reaches into the gap of amorphous In₃GaZn₂O₈, to 0.11 eV, so a level or a Fermi level under that lies in that band.", "Bare: In r²SCAN charge +2 lies 1.17 eV lower, by its relaxation alone, once the defect has moved to a site nearby, which isn't counted here.", "Bare: No vacancy was annealed. An ionic glass can close up around an ionised one, so charge +2 may reach lower forms, which would raise its levels. In two bulk cells of amorphous IGZO, anneals gained 0.5 to 0.9 eV, though much of that may have been the glass's own ageing.", "Bare: The defect may have further levels in its own layer's wider gap, since a charge whose orbital lies in the bands of amorphous In₃GaZn₂O₈ can't be kept on it here.", "Bare: At a level outside the gap of amorphous In₃GaZn₂O₈, one of the two charges would in time give its carrier to those bands. It stays at the defect here, since this thin cell's gap is wider or its own atoms hold it.", "With the passivant: Other charges were tried only in r²SCAN, which gave none that HSE06 took up. This cell can't show a shallow level.", "With the passivant: The defect may have further levels in its own layer's wider gap, since a charge whose orbital lies in the bands of amorphous In₃GaZn₂O₈ can't be kept on it here."], "conventions": "Edges, levels and orbitals count from each functional's own valence edge of amorphous In₃GaZn₂O₈, where that layer comes nearest to the bare defect, though a lone interstitial inside that layer counts from the edge at its own place. A built-in field makes that edge vary with depth, which moves any energy that changes the charge. A binding energy is what it takes to remove the passivant, and a reaction energy is negative where passivation gives energy off. An energy at an edge or at mid-gap has the Fermi level there in amorphous In₃GaZn₂O₈, and each defect in its lowest held charge. Atoms keep their numbers in the clean stack, added ones follow those, and z runs across the layers. Each near atom is at its periodic image nearest the defect, so a bond may cross the cell's edge. An IAO charge is an atom's charge in our DFT code's intrinsic atomic orbitals.", "band_edges_eV": {"HSE06": {"amorphous In₃GaZn₂O₈": {"valence": 0.0, "conduction": 2.26}, "amorphous Al₂O₃": {"valence": 0.11, "conduction": 5.55}}, "HISS": {"amorphous In₃GaZn₂O₈": {"valence": 0.0, "conduction": 3.19}, "amorphous Al₂O₃": {"valence": 0.02, "conduction": 6.53}}, "TASK": {"amorphous In₃GaZn₂O₈": {"valence": 0.0, "conduction": 2.07}, "amorphous Al₂O₃": {"valence": -0.01, "conduction": 6.11}}, "r²SCAN": {"amorphous In₃GaZn₂O₈": {"valence": 0.0, "conduction": 1.18}, "amorphous Al₂O₃": {"valence": 0.09, "conduction": 4.47}}}, "binding_energy_eV": {"against a free F atom": {"with both in charge +1": {"HSE06": 6.88, "HISS": 7.29, "r²SCAN": 7.04}, "at the valence edge": {"HSE06": 3.41, "HISS": 3.2, "r²SCAN": 4.62}, "at mid-gap": {"HSE06": 4.54, "HISS": 4.79, "r²SCAN": 5.21}, "at the conduction edge": {"HSE06": 5.67, "HISS": 6.39, "r²SCAN": 5.8}}, "against interstitial F, as found at one place 4.8 Å into the amorphous Al₂O₃": {"at the valence edge, where HSE06 gives that the charge −1": {"HSE06": 2.28, "r²SCAN": 2.22}, "at mid-gap, where HSE06 gives that the charge −1": {"HSE06": 2.28, "r²SCAN": 2.22}, "at the conduction edge, where HSE06 gives that the charge −1": {"HSE06": 2.28, "r²SCAN": 2.22}}}, "reaction_energy_at_mid-gap_eV": {"exchanging atoms with F₂ molecules": {"HSE06": -3.76, "HISS": -4.14, "r²SCAN": -4.35}, "from HF, giving off 1/2 H₂": {"HSE06": -0.86, "HISS": -1.1, "r²SCAN": -1.53}}, "effect on the gap of amorphous In₃GaZn₂O₈": {"bare, it has the charge +2 across the gap, as a fixed charge or an ionised donor; with the passivant, it has the charge +1 across the gap, as a fixed charge or an ionised donor": ["HSE06", "HISS", "r²SCAN"]}, "lowest_held_charges_as_the_Fermi_level_rises_through_that_gap": {"bare": {"HSE06": ["+2"], "HISS": ["+2"], "TASK": ["+2"], "r²SCAN": ["+2"]}, "passivated": {"HSE06": ["+1"], "HISS": ["+1"], "r²SCAN": ["+1"]}}, "charge_transition_levels_eV": {"bare": {"+2/+1, which are never the lowest together in HSE06": {"HSE06": 3.48, "HISS": 4.09, "TASK": 2.65, "r²SCAN": 2.42}, "+2/0": {"HSE06": 3.09, "HISS": 3.73, "TASK": 2.28, "r²SCAN": 2.1}, "+1/0, which are never the lowest together in HSE06": {"HSE06": 2.71, "HISS": 3.37, "TASK": 1.91, "r²SCAN": 1.77}}, "passivated": "No deep level was found."}, "agreement_of_the_functionals": {"spread_of_the_binding_energy_at_mid-gap": "0.67 eV, or 15% of HSE06's binding energy", "all_give_the_reaction_with_the_elements_one_sign": true, "all_give_one_effect_on_the_gap": true}, "bare_at_mid-gap_in_HSE06": [{"charge": "+2", "net_spin_moment_mu_B": 0, "atoms": [{"atom": "Al178", "bonds_angstrom": {"O262": 1.755, "O264": 1.766, "O122": 1.855, "O199": 1.869, "O115": 2.157}, "iao_charge": 1.33, "iao_charge_in_the_clean_stack": 1.33}, {"atom": "Al164", "bonds_angstrom": {"O137": 1.727, "O215": 1.738, "O240": 1.78, "O202": 1.901}, "bond_angles_degrees": [87.3, 103.3, 108.6, 117.8, 119.8, 120.3], "iao_charge": 1.37, "iao_charge_in_the_clean_stack": 1.35}, {"atom": "Ga11", "bonds_angstrom": {"O193": 1.808, "O264": 1.846, "O106": 1.872, "O216": 1.892}, "bond_angles_degrees": [82.2, 101.5, 104.6, 107.2, 120.9, 139.8], "iao_charge": 1.14, "iao_charge_in_the_clean_stack": 1.11}, {"atom": "In40", "bonds_angstrom": {"O130": 2.091, "O78": 2.108, "O90": 2.125, "O103": 2.149, "O246": 2.165}, "iao_charge": 1.28, "iao_charge_in_the_clean_stack": 1.28}, {"atom": "O105", "bonds_angstrom": {"Al149": 1.733, "Al169": 1.781, "Al153": 1.886}, "bond_angles_degrees": [94.4, 114.8, 128.7], "iao_charge": -0.9, "iao_charge_in_the_clean_stack": -0.91}, {"atom": "Zn44", "bonds_angstrom": {"O193": 1.858, "O138": 1.881, "O74": 2.045, "O104": 2.076}, "bond_angles_degrees": [89.0, 95.1, 99.7, 110.4, 123.3, 131.9], "iao_charge": 1.51, "iao_charge_in_the_clean_stack": 1.52}, {"atom": "O264", "bonds_angstrom": {"Al178": 1.766, "Ga11": 1.846, "In14": 2.387}, "bond_angles_degrees": [93.9, 130.3, 130.5], "iao_charge": -0.85, "iao_charge_in_the_clean_stack": -1.0}, {"atom": "O134", "bonds_angstrom": {"Al149": 1.772, "Al182": 1.804, "Al171": 2.048}, "bond_angles_degrees": [90.4, 111.5, 127.7], "iao_charge": -0.88, "iao_charge_in_the_clean_stack": -0.89}], "distances_across_the_defect_angstrom": {"Al178–Ga11": 3.28, "Al164–Ga11": 4.58, "Al178–Al164": 4.88}, "new_bonds_angstrom": {"Ga11–O264": 1.85, "Zn44–O104": 2.08, "O105–Al153": 1.89, "O115–Al178": 2.16, "O122–Al146": 2.16, "O134–Al171": 2.05, "Al164–O202": 1.9, "Al178–O199": 1.87}, "broken_bonds_angstrom": {"In40–O105": 3.14, "Zn44–O264": 3.33, "O134–Al179": 2.49, "Al150–O199": 2.99, "Al184–O200": 2.59}, "largest_move_of_a_host_atom_angstrom": {"within 5 Å": 1.39, "beyond": 0.89}, "included_correction_for_periodic_images_eV": 0.24}], "passivated_in_HSE06": [{"charge": "+1", "net_spin_moment_mu_B": 0, "atoms": [{"atom": "F271", "bonds_angstrom": {"Al164": 1.78, "Al178": 1.868}, "bond_angles_degrees": [132.4], "iao_charge": -0.48}, {"atom": "Zn44", "bonds_angstrom": {"O193": 1.863, "O138": 1.874, "O74": 2.06, "O104": 2.078}, "bond_angles_degrees": [90.1, 93.2, 102.1, 108.2, 113.6, 139.7], "iao_charge": 1.51, "iao_charge_in_the_clean_stack": 1.52}, {"atom": "O264", "bonds_angstrom": {"Al178": 1.82, "Ga11": 1.881, "In14": 2.221}, "bond_angles_degrees": [107.5, 108.9, 140.4], "iao_charge": -0.85, "iao_charge_in_the_clean_stack": -1.0}, {"atom": "O134", "bonds_angstrom": {"Al149": 1.764, "Al182": 1.806, "Al171": 2.006}, "bond_angles_degrees": [90.7, 114.4, 129.2], "iao_charge": -0.89, "iao_charge_in_the_clean_stack": -0.89}, {"atom": "Al179", "bonds_angstrom": {"O112": 1.757, "O106": 1.805, "O216": 1.806, "O62": 1.818}, "bond_angles_degrees": [87.2, 100.1, 103.3, 109.9, 116.6, 138.6], "iao_charge": 1.29, "iao_charge_in_the_clean_stack": 1.27}, {"atom": "Al141", "bonds_angstrom": {"O111": 1.793, "O233": 1.812, "O211": 1.839, "O108": 1.893, "O139": 2.029}, "iao_charge": 1.32, "iao_charge_in_the_clean_stack": 1.3}, {"atom": "O219", "bonds_angstrom": {"Al145": 1.76, "Al159": 1.872, "Al150": 1.873}, "bond_angles_degrees": [96.0, 118.5, 133.6], "iao_charge": -0.88, "iao_charge_in_the_clean_stack": -0.88}, {"atom": "Al145", "bonds_angstrom": {"O199": 1.76, "O219": 1.76, "O137": 1.764, "O71": 1.773}, "bond_angles_degrees": [87.1, 96.2, 101.6, 118.4, 120.3, 134.1], "iao_charge": 1.37, "iao_charge_in_the_clean_stack": 1.32}], "new_bonds_angstrom": {"Ga11–O264": 1.88, "Zn44–O104": 2.08, "O73–Al151": 1.92, "O134–Al171": 2.01, "O139–Al141": 2.03, "Al164–F271": 1.78, "Al178–O199": 1.91, "Al178–F271": 1.87, "Al190–O211": 1.91}, "broken_bonds_angstrom": {"Zn44–O264": 3.05, "O134–Al179": 2.6, "Al141–O219": 2.75, "Al145–O211": 3.02, "Al150–O199": 3.17, "Al151–O233": 2.68}, "largest_move_of_a_host_atom_angstrom": {"within 5 Å": 0.87, "beyond": 0.71}, "included_correction_for_periodic_images_eV": 0.01, "near_atoms_angstrom": {"F271": [0.0, 0.0, 0.0], "Al164": [-0.68, 1.35, 0.93], "Al178": [1.24, -1.33, 0.43], "O264": [1.21, -1.67, -1.36], "Ga11": [1.03, -0.02, -2.25], "O199": [1.42, -0.41, 2.1], "O137": [-1.05, 0.43, 2.4], "O216": [0.48, 1.79, -1.98], "O240": [-2.08, 1.94, 0.04], "O215": [0.56, 2.6, 1.01], "O262": [0.43, -2.73, 1.13], "O61": [-2.97, -0.46, 0.57], "O122": [3.06, -1.22, 0.43], "Zn47": [-1.29, 2.57, -1.86], "Al145": [0.36, 0.08, 3.41], "O106": [2.74, 0.74, -2.05], "O205": [3.05, 1.49, 1.05], "Al179": [2.16, 2.45, -2.07], "O193": [0.36, -0.51, -3.84], "O62": [2.11, 3.88, -0.95], "In14": [1.96, -3.73, -1.71], "O219": [0.72, -1.13, 4.64], "Zn44": [0.39, -2.34, -4.22], "O71": [0.95, 1.29, 4.57], "O233": [-0.66, -3.1, 3.74], "O211": [-2.34, -0.91, 4.35], "Al150": [1.13, -2.87, 4.07], "Al171": [4.77, 2.2, 0.78], "O138": [0.98, -3.94, -3.46], "O112": [2.73, 2.95, -3.65], "O134": [4.53, 2.88, -1.09], "O74": [-1.48, -3.15, -4.5], "Al182": [3.82, 4.42, -0.46], "Al141": [-1.66, -2.44, 5.1], "Al159": [1.5, 0.05, 5.86], "Al149": [-5.06, 2.65, -2.13], "O111": [-3.35, -3.03, 5.04], "O104": [0.92, -2.58, -6.21], "O108": [-1.1, -1.67, 6.74], "O139": [-1.58, -4.15, 6.19]}}], "higher_forms_with_the_passivant": {"charge +1": {"r²SCAN": [{"eV_higher": 0.21, "net_spin_moment_mu_B": 0, "new_bonds_angstrom": {"Ga11–O264": 1.9, "Zn44–O104": 2.09, "O73–Al151": 1.95, "O134–Al171": 2.04, "O139–Al141": 2.15, "Al164–F271": 1.79, "Al178–O199": 1.95, "Al178–F271": 1.86}, "broken_bonds_angstrom": {"Zn44–O264": 3.03, "O134–Al179": 2.6, "Al141–O219": 2.49, "Al150–O199": 2.99, "Al151–O233": 2.54}}, {"eV_higher": 0.29, "net_spin_moment_mu_B": 0, "new_bonds_angstrom": {"Ga11–O264": 1.91, "Zn44–O104": 2.07, "Zn47–O204": 2.21, "Al164–O216": 1.83, "Al164–F271": 1.9, "Al170–O222": 2.22, "Al178–F271": 1.71}, "broken_bonds_angstrom": {"Zn44–O264": 2.98, "Zn47–O226": 2.85, "O97–Al187": 2.44, "Al165–O222": 2.73, "Al179–O216": 3.76}}, {"eV_higher": 0.44, "net_spin_moment_mu_B": 0, "new_bonds_angstrom": {"Ga11–O264": 1.92, "Zn44–O104": 2.09, "O73–Al151": 1.95, "O115–Al182": 2.26, "Al164–O216": 1.9, "Al164–F271": 1.86, "Al178–O199": 1.97, "Al178–F271": 1.76}, "broken_bonds_angstrom": {"Zn44–O264": 3.04, "Al150–O199": 2.83, "Al151–O233": 2.65, "Al179–O216": 3.21}}, {"eV_higher": 0.8, "net_spin_moment_mu_B": 0, "new_bonds_angstrom": {"Ga11–O264": 2.02, "Ga11–F271": 2.07, "Zn44–O104": 2.15, "O105–Al153": 1.91, "O134–Al171": 2.11, "Al164–O202": 1.97, "Al178–F271": 1.74}, "broken_bonds_angstrom": {"In40–O105": 3.02, "Zn44–O264": 2.66, "O134–Al179": 2.5}}]}}, "charges_tried_and_not_held_with_the_passivant": {"r²SCAN": {"0": "an electron lay in the stack's own empty states, wholly or in part"}}, "run_times": ["r²SCAN relaxation in our DFT code, 60 runs (269 to 271 atoms): 64 to 862 s each on 16 vCPUs (AMD EPYC, Intel Xeon).", "search of the defect's forms with the learned potential PET-MAD, 6 runs (269 to 271 atoms): 298 to 1,600 s each on 16 vCPUs (AMD EPYC, Intel Xeon).", "r²SCAN single point with a search for lower states in our DFT code, 7 runs (269 to 271 atoms): 129 to 383 s each on 16 vCPUs (AMD EPYC, Intel Xeon).", "r²SCAN rough single points on the proposed forms in our DFT code, 21 runs (269 to 271 atoms): 29 to 189 s each on 16 vCPUs (AMD EPYC, Intel Xeon).", "relaxations with a learned potential, and not DFT, 10 runs (269 to 271 atoms): 9 to 17 s each on one shared H100.", "HSE06 relaxation in our DFT code, 6 runs (269 to 270 atoms): 15 to 32 s each on one H200.", "HSE06 single point with a search for lower states in our DFT code (270 atoms): 598 s on 32 vCPUs (AMD EPYC).", "HSE06 single point with a search for lower states in our DFT code, 5 runs (269 to 271 atoms): 34 to 38 s each on one H200.", "HISS single point with a search for lower states in our DFT code, 4 runs (269 to 270 atoms): 50 to 57 s each on one H200.", "HISS single point with a search for lower states in our DFT code (270 atoms): 909 s on 32 vCPUs (Intel Xeon).", "TASK single point with a search for lower states in our DFT code, 4 runs (269 to 270 atoms): 136 to 267 s each on 16 vCPUs (AMD EPYC, Intel Xeon).", "HSE06 relaxation in our DFT code (271 atoms): 261 s on 16 vCPUs (AMD EPYC)."]}